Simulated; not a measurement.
{"formula": "Ba2YZrO6", "space_group": "C2/m", "property": "magnetic ground state among collinear orders", "method": {"name": "r²SCAN", "program": "dft", "known_error": "On oxides and halides that come out as metals without a U in our tests, it told rightly whether a magnet has a net moment or is an antiferromagnet in 25 of 44, and gave moments to 32 of 38 that have no magnetic order. Its competing phases and elements may have used any of our builds. Put on one zero, their energies agreed within 0.13 meV per atom in nine of ten, but about one magnetic run in fifty ended in another state."}, "notes": ["The moments are spins alone, and a site's is that within a sphere whose radius is about 0.4 of its atom's shortest bond.", "A label such as O1 counts that element's sites, in the structure's order.", "r²SCAN can give a metal moments that are too large, or that the real one lacks, and can choose the wrong order."], "caution": "Some of these results are doubtful; see the notes after them.", "structure": {"cell": {"a": 10.52, "b": 6.071, "c": 6.112, "beta": 125.37}, "sites": [["Ba", "4i", 0.2495, 0, 0.7459], ["Y", "2a", 0, 0, 0], ["Zr", "2d", 0, 0.5, 0.5], ["O", "4i", 0.2588, 0, 0.2012], ["O", "8j", 0.0307, 0.2577, 0.2898]], "relaxed_in": "r²SCAN", "starting_structure": "a calculated one from the Alexandria database"}, "values": {"magnetic_order": "ferromagnetic", "kind_of_order_is_decided_in_this_method": true, "net_moment_μB_per_formula_unit": 1.0, "magnetisation_T": 0.073, "site_moments_μB": {"O1": 0.18, "O2": 0.17}, "spin_polarisation_at_fermi_level_percent": -100, "whole_band_gap_of_the_insulating_spin_eV": 5.03, "list_of_orders": [{"order": "parallel spins", "energy_meV_per_magnetic_atom": 0}, {"order": "no moments", "energy_meV_per_magnetic_atom": 9.9}]}, "ground_state": {"method": "r²SCAN", "program": "dft", "energy_above_hull_meV_per_atom": 84}, "notes_on_the_results": {"notes": ["By their coarse meshes of k-points, the list's energies can be several meV off.", "The polarisation is averaged over about 0.1 eV, and is negative since it favours the minority spin.", "This is the lowest state found from seven collinear starts. The list's distances and energies, per O, are from rougher runs with fewer k-points, on the structure relaxed from parallel spins. With the full k-points, and relaxed only where that promised a gain, the best other state lies 9.8 meV per O higher.", "It is a half-metal, with its gap in the majority spin. The crystal's carriers and moments are those of holes in its anions' p bands. A functional without exact exchange spreads such holes too far, and so can a hybrid on the same symmetric structure. A real crystal would probably trap them, on single anions or in bonds between two, and not be a magnetic metal."]}}